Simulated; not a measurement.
{"material": "BaZr₀.₂₅Ti₀.₇₅O₃/KNbO₃ on KNbO₃(001)", "family": "junctions of perovskite oxides", "design": {"substrate": "KNbO3", "face": "001", "first": "BaZr0.25Ti0.75O3", "second": "KNbO3"}, "junction": "BaZr₀.₂₅Ti₀.₇₅O₃/KNbO₃ on KNbO₃(001)", "structure": "perovskite", "substrate": "KNbO₃", "face": "(001)", "method": {"program": "dft", "version": "0.2.0 for most permittivities and relaxations of superlattices", "settings": "PAW at 520 eV. Each layer is relaxed in r²SCAN as a strained bulk crystal. Its band edges are those of a dielectric-dependent hybrid, which is PBE0 with its share of exact exchange set once to the inverse of the layer's electronic permittivity in r²SCAN. r²SCAN adds the shifts from a finer k-mesh and from spin–orbit coupling. The potentials at the atoms of an r²SCAN superlattice line up the two layers, whose middles are held while the interfaces relax, and the barriers are the mean of its two interfaces'."}, "check_against_measurements": {"summary": "The barrier for holes was compared with five measured junctions (Schafranek et al., 2011; Treske et al., 2015; Baniecki et al., 2017; Kim et al., 2019; Hoffmann et al., 2026), which are too few for a verdict. Two of the five are photoemission values that their authors think 0.3 and 0.4 eV too small, and two more junctions were left out since laboratories disagree. Its mean error was 0.58 eV in a value, more than the measured values' mean size of 0.34 eV, and 0.43 eV in a change between two junctions, which beats predicting no change (0.73 eV) only through one of the five. Two barriers calculated as 1.1 eV were measured as 0.16 and 0.30 eV, and one calculated as −0.54 eV as 0.15 eV. HSE06, which hadn't been chosen beforehand, did better on the same five, with 0.37 eV in a value and 0.16 eV in a change. The barrier for electrons did worse than predicting no change, with a mean error of 1.2 eV on six junctions, whose values were derived from valence offsets and gaps, or from tunnelling fits that their authors call underestimates (Kim et al., 2017 and 2019; Cho et al., 2021). Alloys and the gaps are unchecked.", "properties": {"barrier for holes": {"bar": "missed, with too few cases, an error in a change of 0.43 eV, against a bar of 0.35 and 0.73 for predicting no change, and an error in a value of 0.58 eV, against a bar of 0.17", "least_change_taken_as_resolved": "0.75 eV"}}, "failed": {"barrier for electrons": "an error in a change of 0.83 eV, against a bar of 0.13 and 0.27 for predicting no change"}}, "warnings": "An alloy is one small ordered cell, the interfaces are undoped, and the atoms don't vibrate. Whether a layer could be grown, or would relax its strain, separate or take another structure, is untested. Each bulk layer keeps a centre of inversion, so a ferroelectric is calculated unpolarised. The superlattice's free planes can polarise. In five junctions with a titanate, barring their moves in the plane changed the r²SCAN line-up by up to 0.05 eV. Relaxed in the DFT code's r²SCAN, eleven alloys' lattice constants lay from 0.1% below to 0.8% above the interpolated ones, so an alloy's strains can be out by that much. Two B cations in equal amounts are in rock-salt order, whose gap may be far from a random alloy's. The layers share an AO plane at one interface and a BO₂ plane at the other, and the barriers are the mean of the two. Those planes leave no charge even where the cations' valences differ, so any electron gas is left out.", "definitions": "The barrier for electrons is the second layer's conduction edge less the first's, and that for holes is the first's valence edge less the second's. Of the four methods, the last is the result, and the only one that the check against measurements speaks of. The substrate only sets the lattice in the plane. Strain is positive under tension, against a lattice that in an alloy is interpolated linearly between calculated ones.", "barriers_from_the_first_layer_into_the_second_eV": {"r²SCAN": {"electrons": -0.399, "holes": 0.076}, "HSE06": {"electrons": -0.57, "holes": 0.057}, "dielectric-dependent hybrid": {"electrons": -0.537, "holes": 0.013}, "that hybrid with spin–orbit coupling": {"electrons": -0.575, "holes": 0.009}}, "calculated_alignment": "between straddling and staggered, as one barrier is under 0.1 eV", "layers": [{"material": "BaZr₀.₂₅Ti₀.₇₅O₃", "is_an_ordered_model_of_an_alloy": true, "strains_along_the_cell_vectors_in_the_plane_percent": [-1.24, -1.24], "principal_strains_in_the_plane_percent": [-1.24, -1.24], "strain_along_the_growth_percent": 0.9, "mean_bonds_A": {"Zr–O": 2.082, "Ti–O": 1.99}, "mean_B_O_B_angles_degrees": {"in the plane": 180.0, "across the plane": 180.0}, "electronic_permittivity_r2scan": 5.53, "share_of_exact_exchange": 0.181, "orbitals_of_the_edges_r2scan": {"valence": {"O 2p": 1.0}, "conduction": {"Ti 3d": 0.996}}, "gap_eV": {"r²SCAN": 2.27, "HSE06": 3.341, "dielectric-dependent hybrid": 3.457, "that hybrid with spin–orbit coupling": 3.455}, "structure_before_relaxing_A": {"symbols": ["O", "O", "O", "O", "O", "O", "O", "O", "O", "O", "O", "O", "Zr", "Ti", "Ti", "Ti", "Ba", "Ba", "Ba", "Ba"], "cell": [[5.652, 0.0, 0.0], [0.0, 5.652, 0.0], [0.0, 0.0, 8.154853]], "positions": [[1.2717, 1.5543, -0.20386], [4.0977, 1.2717, 0.20386], [1.5543, 4.3803, -0.20386], [4.3803, 4.0977, 0.20386], [0.282616, 0.0, 2.038713], [2.543384, 2.826, 2.038713], [1.2717, 1.5543, 4.281287], [4.0977, 1.2717, 3.873567], [1.5543, 4.3803, 4.281287], [4.3803, 4.0977, 3.873567], [-0.282616, 0.0, 6.11614], [3.108616, 2.826, 6.11614], [0.0, 0.0, 0.0], [2.826, 2.826, 0.0], [0.0, 0.0, 4.077427], [2.826, 2.826, 4.077427], [2.826, 0.0, 2.038713], [0.0, 2.826, 2.038713], [2.826, 0.0, 6.11614], [0.0, 2.826, 6.11614]]}, "structure_after_relaxing_A": {"symbols": ["O", "O", "O", "O", "O", "O", "O", "O", "O", "O", "O", "O", "Zr", "Ti", "Ti", "Ti", "Ba", "Ba", "Ba", "Ba"], "cell": [[5.652, 0.0, 0.0], [0.0, 5.652, 0.0], [5e-06, 1.1e-05, 8.166964]], "positions": [[1.460172, 1.46054, 8.16696], [4.191473, 1.460169, 1.3e-05], [1.460532, 4.191842, 8.166951], [4.191833, 4.191471, 4e-06], [1.7e-05, -2e-06, 2.116257], [2.826008, 2.825999, 2.076819], [1.412941, 1.412868, 4.083475], [4.239145, 1.412951, 4.083476], [1.41286, 4.23906, 4.083488], [4.239064, 4.239144, 4.083488], [5.651988, 1.3e-05, 6.050707], [2.825997, 2.826012, 6.090145], [0.0, 0.0, 0.0], [2.826, 2.826, 0.0], [2e-06, 6e-06, 4.083482], [2.826002, 2.826006, 4.083482], [2.826015, -7e-06, 2.087712], [8e-06, 2.826003, 2.087705], [2.82599, 1.8e-05, 6.079252], [-4e-06, 2.826008, 6.079258]]}}, {"material": "KNbO₃", "is_an_ordered_model_of_an_alloy": false, "strains_along_the_cell_vectors_in_the_plane_percent": [0.0, 0.0], "principal_strains_in_the_plane_percent": [0.0, 0.0], "strain_along_the_growth_percent": 0.0, "mean_bonds_A": {"Nb–O": 1.998}, "mean_B_O_B_angles_degrees": {"in the plane": 180.0, "across the plane": 180.0}, "electronic_permittivity_r2scan": 5.73, "share_of_exact_exchange": 0.174, "orbitals_of_the_edges_r2scan": {"valence": {"O 2p": 1.0}, "conduction": {"Nb 4d": 1.0}}, "gap_eV": {"r²SCAN": 1.947, "HSE06": 2.828, "dielectric-dependent hybrid": 2.934, "that hybrid with spin–orbit coupling": 2.889}, "structure_before_relaxing_A": {"symbols": ["O", "O", "O", "O", "O", "O", "O", "O", "O", "O", "O", "O", "Nb", "Nb", "Nb", "Nb", "K", "K", "K", "K"], "cell": [[5.652, 0.0, 0.0], [0.0, 5.652, 0.0], [0.0, 0.0, 7.992]], "positions": [[1.2717, 1.5543, -0.199828], [4.0977, 1.2717, 0.199828], [1.5543, 4.3803, -0.199828], [4.3803, 4.0977, 0.199828], [0.28256, 0.0, 1.998], [2.54344, 2.826, 1.998], [1.2717, 1.5543, 4.195828], [4.0977, 1.2717, 3.796172], [1.5543, 4.3803, 4.195828], [4.3803, 4.0977, 3.796172], [-0.28256, 0.0, 5.994], [3.10856, 2.826, 5.994], [0.0, 0.0, 0.0], [2.826, 2.826, 0.0], [0.0, 0.0, 3.996], [2.826, 2.826, 3.996], [2.826, 0.0, 1.998], [0.0, 2.826, 1.998], [2.826, 0.0, 5.994], [0.0, 2.826, 5.994]]}, "structure_after_relaxing_A": {"symbols": ["O", "O", "O", "O", "O", "O", "O", "O", "O", "O", "O", "O", "Nb", "Nb", "Nb", "Nb", "K", "K", "K", "K"], "cell": [[5.652, 0.0, 0.0], [0.0, 5.652, 0.0], [0.0, 0.0, 7.992261]], "positions": [[1.413109, 1.412932, 7.992041], [4.239109, 1.413068, 0.00022], [1.412891, 4.238932, 7.992041], [4.238891, 4.239068, 0.00022], [-0.000508, -0.000347, 1.998065], [2.826508, 2.825653, 1.998065], [1.413109, 1.412932, 3.99635], [4.239109, 1.413068, 3.99591], [1.412891, 4.238932, 3.99635], [4.238891, 4.239068, 3.99591], [5.652508, 0.000347, 5.994196], [2.825492, 2.826347, 5.994196], [0.0, -0.0, 0.0], [2.826, 2.826, 0.0], [0.0, -0.0, 3.99613], [2.826, 2.826, 3.99613], [2.825328, -0.000307, 1.998065], [0.000672, 2.825693, 1.998065], [2.826672, 0.000307, 5.994196], [-0.000672, 2.826307, 5.994196]]}}], "superlattice": {"thicknesses_A": {"BaZr₀.₂₅Ti₀.₇₅O₃": 22.5, "KNbO₃": 26.0}, "atoms_held": [1, 3, 6, 8, 11, 14, 17, 20, 23, 26, 29, 31, 34, 36, 39, 42, 45, 48, 51, 53, 56, 59, 63, 66, 70, 73, 76, 79, 82, 85, 89, 92, 95, 98, 102, 105, 108, 111, 115, 118], "structure_before_relaxing_A": {"symbols": ["O", "O", "O", "O", "O", "O", "O", "O", "O", "O", "O", "O", "O", "O", "O", "O", "O", "O", "O", "O", "O", "O", "O", "O", "O", "O", "O", "O", "O", "O", "O", "O", "O", "Zr", "Zr", "Zr", "Ti", "Ti", "Ti", "Ti", "Ti", "Ti", "Ti", "Ti", "Ba", "Ba", "Ba", "Ba", "Ba", "Ba", "Ba", "Ba", "Ba", "Ba", "Ba", "O", "O", "O", "O", "O", "O", "O", "O", "O", "O", "O", "O", "O", "O", "O", "O", "O", "O", "O", "O", "O", "O", "O", "O", "O", "O", "O", "O", "O", "O", "O", "O", "O", "O", "O", "O", "O", "O", "O", "Nb", "Nb", "Nb", "Nb", "Nb", "Nb", "Nb", "Nb", "Nb", "Nb", "Nb", "Nb", "Nb", "K", "K", "K", "K", "K", "K", "K", "K", "K", "K", "K", "K", "K"], "cell": [[5.652, 0.0, 0.0], [0.0, 5.652, 0.0], [1.4e-05, 3e-05, 48.433999]], "positions": [[1.460167, 1.460529, -4e-06], [1.460172, 1.46054, 8.16696], [1.460177, 1.460551, 16.333924], [4.191478, 1.46018, 8.166977], [4.191483, 1.460191, 16.333941], [1.460541, 4.191861, 48.433986], [1.460532, 4.191842, 8.166951], [1.460537, 4.191853, 16.333915], [4.191838, 4.191482, 8.166968], [4.191843, 4.191493, 16.333932], [1.7e-05, 5.651998, 2.116257], [2.2e-05, 9e-06, 10.283221], [2.7e-05, 2e-05, 18.450185], [2.826008, 2.825999, 2.076819], [2.826013, 2.82601, 10.243783], [2.826018, 2.826021, 18.410747], [1.412941, 1.412868, 4.083475], [1.412946, 1.412879, 12.250439], [1.412951, 1.41289, 20.417403], [4.239145, 1.412951, 4.083476], [4.23915, 1.412962, 12.25044], [4.239155, 1.412973, 20.417404], [1.41286, 4.23906, 4.083488], [1.412865, 4.239071, 12.250452], [1.41287, 4.239082, 20.417416], [4.239064, 4.239144, 4.083488], [4.239069, 4.239155, 12.250452], [4.239074, 4.239166, 20.417416], [5.651988, 1.3e-05, 6.050707], [5.651993, 2.4e-05, 14.217671], [2.825997, 2.826012, 6.090145], [2.826002, 2.826023, 14.257109], [2.826007, 2.826034, 22.424073], [0.0, -0.0, 0.0], [5e-06, 1.1e-05, 8.166964], [1e-05, 2.2e-05, 16.333928], [2.826005, 2.826011, 8.166964], [2.82601, 2.826022, 16.333928], [2e-06, 6e-06, 4.083482], [7e-06, 1.7e-05, 12.250446], [1.2e-05, 2.8e-05, 20.41741], [2.826002, 2.826006, 4.083482], [2.826007, 2.826017, 12.250446], [2.826012, 2.826028, 20.41741], [2.826015, 5.651993, 2.087712], [2.82602, 5.652004, 10.254676], [2.826025, 1.5e-05, 18.42164], [8e-06, 2.826003, 2.087705], [1.3e-05, 2.826014, 10.254669], [1.8e-05, 2.826025, 18.421633], [2.82599, 1.8e-05, 6.079252], [2.825995, 2.9e-05, 14.246216], [5.651996, 2.826008, 6.079258], [5.652001, 2.826019, 14.246222], [6e-06, 2.82603, 22.413186], [1.413123, 1.412962, 24.456996], [1.413123, 1.412962, 32.449257], [1.413123, 1.412962, 40.441518], [4.239123, 1.413098, 24.457436], [4.239123, 1.413098, 32.449697], [4.239123, 1.413098, 40.441958], [4.239109, 1.413068, 0.00022], [1.412905, 4.238962, 24.456996], [1.412905, 4.238962, 32.449257], [1.412905, 4.238962, 40.441518], [4.238905, 4.239098, 24.457436], [4.238905, 4.239098, 32.449697], [4.238905, 4.239098, 40.441958], [4.238891, 4.239068, 0.00022], [5.651506, 5.651683, 26.455281], [5.651506, 5.651683, 34.447542], [5.651506, 5.651683, 42.439803], [2.826522, 2.825683, 26.455281], [2.826522, 2.825683, 34.447542], [2.826522, 2.825683, 42.439803], [1.413123, 1.412962, 28.453566], [1.413123, 1.412962, 36.445827], [1.413123, 1.412962, 44.438088], [4.239123, 1.413098, 28.453126], [4.239123, 1.413098, 36.445387], [4.239123, 1.413098, 44.437648], [1.412905, 4.238962, 28.453566], [1.412905, 4.238962, 36.445827], [1.412905, 4.238962, 44.438088], [4.238905, 4.239098, 28.453126], [4.238905, 4.239098, 36.445387], [4.238905, 4.239098, 44.437648], [0.000522, 0.000377, 22.459151], [0.000522, 0.000377, 30.451412], [0.000522, 0.000377, 38.443673], [0.000522, 0.000377, 46.435934], [2.825506, 2.826377, 30.451412], [2.825506, 2.826377, 38.443673], [2.825506, 2.826377, 46.435934], [1.4e-05, 3e-05, 24.457216], [1.4e-05, 3e-05, 32.449477], [1.4e-05, 3e-05, 40.441738], [2.826014, 2.82603, 24.457216], [2.826014, 2.82603, 32.449477], [2.826014, 2.82603, 40.441738], [2.826, 2.826, 0.0], [1.4e-05, 3e-05, 28.453346], [1.4e-05, 3e-05, 36.445607], [1.4e-05, 3e-05, 44.437868], [2.826014, 2.82603, 28.453346], [2.826014, 2.82603, 36.445607], [2.826014, 2.82603, 44.437868], [2.825342, 5.651723, 26.455281], [2.825342, 5.651723, 34.447542], [2.825342, 5.651723, 42.439803], [0.000686, 2.825723, 26.455281], [0.000686, 2.825723, 34.447542], [0.000686, 2.825723, 42.439803], [2.826686, 0.000337, 22.459151], [2.826686, 0.000337, 30.451412], [2.826686, 0.000337, 38.443673], [2.826686, 0.000337, 46.435934], [5.651342, 2.826337, 30.451412], [5.651342, 2.826337, 38.443673], [5.651342, 2.826337, 46.435934]]}, "structure_after_relaxing_A": {"symbols": ["O", "O", "O", "O", "O", "O", "O", "O", "O", "O", "O", "O", "O", "O", "O", "O", "O", "O", "O", "O", "O", "O", "O", "O", "O", "O", "O", "O", "O", "O", "O", "O", "O", "Zr", "Zr", "Zr", "Ti", "Ti", "Ti", "Ti", "Ti", "Ti", "Ti", "Ti", "Ba", "Ba", "Ba", "Ba", "Ba", "Ba", "Ba", "Ba", "Ba", "Ba", "Ba", "O", "O", "O", "O", "O", "O", "O", "O", "O", "O", "O", "O", "O", "O", "O", "O", "O", "O", "O", "O", "O", "O", "O", "O", "O", "O", "O", "O", "O", "O", "O", "O", "O", "O", "O", "O", "O", "O", "O", "Nb", "Nb", "Nb", "Nb", "Nb", "Nb", "Nb", "Nb", "Nb", "Nb", "Nb", "Nb", "Nb", "K", "K", "K", "K", "K", "K", "K", "K", "K", "K", "K", "K", "K"], "cell": [[5.652, 0.0, 0.0], [0.0, 5.652, 0.0], [1.4e-05, 3e-05, 48.433999]], "positions": [[1.447042, 1.452692, 48.54287], [1.460172, 1.46054, 8.16696], [1.462973, 1.46263, 16.326703], [4.191478, 1.46018, 8.166977], [4.188758, 1.463211, 16.328938], [1.447402, 4.199728, 48.542861], [1.460532, 4.191842, 8.166951], [1.463333, 4.189774, 16.326694], [4.191838, 4.191482, 8.166968], [4.189118, 4.188473, 16.328929], [0.019021, 5.651998, 2.148155], [2.2e-05, 9e-06, 10.283221], [-0.020094, 2e-05, 18.450087], [2.839603, 2.825999, 2.139255], [2.826013, 2.82601, 10.243783], [2.804894, 2.826021, 18.429806], [1.461008, 1.433516, 4.12087], [1.412946, 1.412879, 12.250439], [1.337283, 1.398845, 20.416964], [4.285964, 1.39347, 4.120078], [4.23915, 1.412962, 12.25044], [4.184449, 1.448557, 20.413844], [1.460927, 4.218412, 4.120883], [1.412865, 4.239071, 12.250452], [1.337202, 4.253127, 20.416977], [4.285883, 4.258625, 4.12009], [4.239069, 4.239155, 12.250452], [4.184368, 4.203582, 20.413856], [5.674132, 1.3e-05, 6.071361], [5.651993, 2.4e-05, 14.217671], [2.839566, 2.826012, 6.131242], [2.826002, 2.826023, 14.257109], [2.816915, 2.826034, 22.4906], [-0.009248, 0.0, 0.003354], [5e-06, 1.1e-05, 8.166964], [0.002715, 2.2e-05, 16.350928], [2.826005, 2.826011, 8.166964], [2.828152, 2.826022, 16.270435], [-0.103104, 6e-06, 4.104307], [7e-06, 1.7e-05, 12.250446], [0.118447, 2.8e-05, 20.449114], [2.725208, 2.826006, 4.112783], [2.826007, 2.826017, 12.250446], [2.938201, 2.826028, 20.342177], [2.802989, 5.651993, 2.143365], [2.82602, 5.652004, 10.254676], [2.847968, 1.5e-05, 18.447535], [-0.022694, 2.826003, 2.143582], [1.3e-05, 2.826014, 10.254669], [0.023137, 2.826025, 18.412564], [2.808721, 1.8e-05, 6.108805], [2.825995, 2.9e-05, 14.246216], [5.632809, 2.826008, 6.108748], [5.652001, 2.826019, 14.246222], [5.63974, 2.82603, 22.356657], [1.43088, 1.416268, 24.44803], [1.413123, 1.412962, 32.449257], [1.378601, 1.417387, 40.43356], [4.282126, 1.42922, 24.449889], [4.239123, 1.413098, 32.449697], [4.198562, 1.414637, 40.435483], [4.196948, 1.449965, 0.107467], [1.430662, 4.235656, 24.44803], [1.412905, 4.238962, 32.449257], [1.378383, 4.234537, 40.43356], [4.281908, 4.222976, 24.449889], [4.238905, 4.239098, 32.449697], [4.198344, 4.237559, 40.435483], [4.19673, 4.202171, 0.107467], [5.644712, 5.651683, 26.450058], [5.651506, 5.651683, 34.447542], [5.65221, 5.651683, 42.412551], [2.820831, 2.825683, 26.468491], [2.826522, 2.825683, 34.447542], [2.820284, 2.825683, 42.432279], [1.375174, 1.409897, 28.457633], [1.413123, 1.412962, 36.445827], [1.446472, 1.417512, 44.416438], [4.204947, 1.411553, 28.458181], [4.239123, 1.413098, 36.445387], [4.262407, 1.418088, 44.416588], [1.374956, 4.242027, 28.457633], [1.412905, 4.238962, 36.445827], [1.446254, 4.234412, 44.416438], [4.204729, 4.240643, 28.458181], [4.238905, 4.239098, 36.445387], [4.262189, 4.234108, 44.416588], [-0.012416, 0.000377, 22.466447], [-0.012281, 0.000377, 30.456076], [0.000522, 0.000377, 38.443673], [0.02335, 0.000377, 46.360718], [2.812968, 2.826377, 30.462208], [2.825506, 2.826377, 38.443673], [2.832305, 2.826377, 46.446161], [-0.085059, 3e-05, 24.460215], [1.4e-05, 3e-05, 32.449477], [0.116962, 3e-05, 40.441474], [2.742276, 2.82603, 24.415137], [2.826014, 2.82603, 32.449477], [2.938597, 2.82603, 40.409332], [2.817405, 2.826, -0.053982], [0.117747, 3e-05, 28.462243], [1.4e-05, 3e-05, 36.445607], [-0.126963, 3e-05, 44.432792], [2.946835, 2.82603, 28.436082], [2.826014, 2.82603, 36.445607], [2.705043, 2.82603, 44.375551], [2.830822, 5.651723, 26.45378], [2.825342, 5.651723, 34.447542], [2.824068, 5.651723, 42.419444], [0.013742, 2.825723, 26.46962], [0.000686, 2.825723, 34.447542], [-0.007694, 2.825723, 42.418745], [2.82415, 0.000337, 22.36808], [2.852248, 0.000337, 30.461791], [2.826686, 0.000337, 38.443673], [2.790553, 0.000337, 46.415989], [5.677547, 2.826337, 30.462267], [5.651342, 2.826337, 38.443673], [5.621471, 2.826337, 46.414653]]}}, "run_times": ["r²SCAN relaxation of a strained layer in the DFT code, 4 runs (20 atoms): 16 to 75 s each on 16 vCPUs (AMD EPYC, Intel Xeon).", "r²SCAN bands and permittivity of a strained layer in the DFT code, 2 runs (20 atoms): 49 to 78 s each on 16 vCPUs (Intel Xeon).", "r²SCAN, HSE06, dielectric-dependent hybrid and spin–orbit levels of a strained layer in the DFT code, 2 runs (20 atoms): 92 to 134 s each on 16 vCPUs (AMD EPYC, Intel Xeon).", "r²SCAN relaxation of the superlattice (120 atoms): 995 s on 16 vCPUs (Intel Xeon)."]}